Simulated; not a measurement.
{"formula": "Gd5Si3", "space_group": "P6_3/mcm", "property": "relaxed structure and ground state", "method": {"name": "AM05", "program": "VASP 6.6.1", "in_general": "The crystal is relaxed with density functional theory in VASP, a plane-wave PAW code, using AM05, a GGA functional, with spin. DFT starts from a learned potential's guess (PET-MAD or PET-OMat) where that lies near the starting structure, and from the starting structure too where the guess goes far. A few collinear magnetic orders are tried wherever a moment survives, and the relaxation keeps the starting symmetry unless such an order lowers it. All this is at 0 K, for perfectly ordered crystals, without zero-point energy, spin–orbit coupling, a Hubbard U or long-range dispersion forces. VASP gives the energies, forces and stresses, and our own optimiser moves the atoms and the cell, with the stress corrected for the finite cutoff."}, "values": {"volume_Å3_per_atom": 24.52, "density_g_per_cm3": 7.37, "formation_energy_eV_per_atom": -0.696, "band_gap_eV": 0.0, "magnetic_order": "ferromagnetic", "net_spin_moment_μB_per_formula_unit": 36.96, "largest_atomic_spin_moment_μB": 7.09}, "structure": {"cell": {"a": 8.481, "c": 6.297}, "sites": [["Gd", "4d", "1/3", "2/3", 0], ["Gd", "6g", 0.2531, 0, 0.25], ["Si", "6g", 0.6091, 0, 0.25]], "relaxed_in": "AM05", "starting_structure": "a measured one from the Crystallography Open Database", "before_relaxation": {"space_group": "P6_3/mcm", "cell": {"a": 8.513, "c": 6.421}, "sites": [["Gd", "4d", "1/3", "2/3", 0], ["Gd", "6g", 0.2424, 0, 0.25], ["Si", "6g", 0.6044, 0, 0.25]]}}, "measured": ["Measured at an unlisted temperature: a = 8.513 Å and c = 6.421 Å (Journal of Solid State Chemistry 177, 415, 2004; COD 1533596). The relaxed volume is 2.7% smaller. In the measured cell, the relaxed fractional coordinates put every atom within 0.10 Å of its measured place."], "notes_on_the_results": {"notes": ["Relaxed Gd₅Si₃: space group P6_3/mcm, 16 atoms in the primitive cell, 24.52 Å³ per atom, 7.37 g/cm³", "Neighbours: Gd1 has 6 Si at 3.05 Å and 8 Gd (2 at 3.15 and 6 at 3.59 Å). Gd2 has 5 Si (2 at 2.91, 1 at 3.02 and 2 at 3.36 Å) and 10 Gd (4 at 3.59, 2 at 3.72 and 4 at 3.81 Å). Si has 9 Gd at 2.91 to 3.36 Å. The shortest Si–Si distance is 3.65 Å.", "Formation energy: −0.696 eV per atom, from hcp Gd (space group P6_3/mmc, antiferromagnetic in AM05, unlike the real metal) and Si (space group Fd-3m).", "Magnetism: ferromagnetic, with a net moment of 36.96 μB per formula unit (μ₀M = 2.196 T). The moments within atomic spheres, whose radii are about 0.4 of each atom's shortest bond and so grow with it, are Gd1 7.09, Gd2 7.08, Si −0.05 μB.", "This is the lowest state found from 11 collinear starts. On the structure relaxed from parallel spins, rougher runs with fewer k-points give the states these energies in meV per Gd, by the share of pairs that are opposed: parallel, 0; half of Gd1–Gd1 at 3.15 Å, 1/4 of Gd1–Gd2 at 3.59 Å and 2/3 of Gd2–Gd2 at 3.72 Å, +23; all of Gd1–Gd1 at 3.15 Å, half of Gd1–Gd2 at 3.59 Å and none of Gd2–Gd2 at 3.72 Å, +26. With the full k-points, the best other state lies 23 meV per Gd higher. The list leaves out further states, from +26 up.", "Band gap (AM05): none, so it is a metal. The density of states at the Fermi level, averaged over about 0.1 eV, is 0.77 per eV per atom. Its spin polarisation is 7%, in favour of the majority spin."]}, "run_times": {"this_calculation": ["VASP, AM05 single point, 16 runs (spin-polarised): from 2.6 min (16 atoms, 3×3×3 k-mesh, light settings) to 2.3 h (32 atoms, 144 k-points) on 32 vCPUs, summing to 5.1 h.", "The learned potential PET-OMat, finite-difference Hessian to precondition DFT's relaxation, 2 runs: 10 s (16 atoms) and 18 s (32 atoms) on 4 vCPUs (AMD EPYC).", "VASP, AM05 relaxation (16 atoms, 80 k-points, spin-polarised, 3 steps): 14 min on 32 vCPUs (AMD EPYC).", "VASP, AM05 relaxation, unfinished (32 atoms, 24 k-points, spin-polarised): 10 h on 32 vCPUs (AMD EPYC).", "VASP, AM05 single point with band energies (16 atoms, 288 k-points, bands at 64 k-points, spin-polarised): 14 min on 32 vCPUs (Intel Xeon).", "Together these used 500 vCPU-hours."]}}